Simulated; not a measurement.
{"formula": "CrNi5Zn4", "space_group": "P4/mmm", "property": "plasma frequency and Fermi velocity", "method": {"name": "r²SCAN", "program": "The DFT code and BoltzTraP2 26.3.1", "known_error": "In our tests on 28 metals, its plasma frequencies missed the measured ones by 13% in the median and were mostly too high, most of all in the magnets Fe and FeSn, at 1.7 and 2.6 times the measured."}, "notes": ["BoltzTraP2 interpolated the bands from 10850 irreducible k-points. The sums over the Fermi surface are at 300 K, without spin–orbit coupling. The plasma frequency is Drude's, unscreened. All electrons are taken to have one mean free path λ, which isn't calculated. Correlations that make electrons heavier are left out.", "These are the figures of the magnetic order that is given, and can change much with that order.", "The remaining notes are on the crystal's structure and ground state.", "r²SCAN puts the magnetic metals Cr, Fe and Co too low in energy beside many of their compounds, so one that has been made can seem unstable, most of all where that element is among its competing phases.", "r²SCAN can give a metal moments that are too large, or that the real one lacks, and can choose the wrong order."], "structure": {"cell": {"a": 2.643, "c": 16.618}, "sites": [["Cr", "1a", 0, 0, 0], ["Ni", "1d", 0.5, 0.5, 0.5], ["Ni", "2h", 0.5, 0.5, 0.1039], ["Ni", "2h", 0.5, 0.5, 0.302], ["Zn", "2g", 0, 0, 0.2034], ["Zn", "2g", 0, 0, 0.4011]], "relaxed_in": "r²SCAN", "starting_structure": "a calculated one from the Alexandria database"}, "values": {"plasma_frequency_eV": 3.13, "rms_fermi_velocity_1e5_m_per_s": 3.07, "resistivity_times_mean_free_path_1e-16_ohm_m2": 19.2, "lowest_plasma_frequency_eV": 3.11, "highest_plasma_frequency_eV": 3.14, "resistivity_times_mean_free_path_along_best_axis_1e-16_ohm_m2": 18.1, "resistivity_times_mean_free_path_along_worst_axis_1e-16_ohm_m2": 21.9}, "ground_state": {"method": "r²SCAN", "program": "dft", "energy_above_hull_meV_per_atom": 10, "magnetic_order": "antiferromagnetic"}, "notes_on_the_results": {"notes": ["The plasma frequency is 3.14 eV in the ab plane and 3.11 along c, with a root mean square of 3.13. On their own k-mesh, these sums have 0.46 states per eV and atom at the Fermi level.", "The resistivity times λ is 18.1 × 10⁻¹⁶ Ω m² in the ab plane and 21.9 along c, with a harmonic mean of 19.2."]}, "run_times": {"this_property": ["r²SCAN single point with band energies, 63 runs (20 atoms, 576 k-points, spin-polarised): from 41 s (bands at 45 k-points) to 3.6 min (bands at 319 k-points) on 16 vCPUs, summing to 98 min.", "BoltzTraP2, band interpolation and Boltzmann transport, 5 runs (20 atoms, 32 bands): from 6 s (45 irreducible k-points) to 29 s (1,512 irreducible k-points) on 4 vCPUs (AMD EPYC), summing to 68 s.", "BoltzTraP2, band interpolation and Boltzmann transport, 2 runs (20 atoms, 32 bands): 1.7 min (3,900 irreducible k-points) and 12 min (10,850 irreducible k-points) on 32 vCPUs (AMD EPYC).", "Together these used 34 vCPU-hours."]}}